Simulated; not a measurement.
{"formula": "AlAsO4", "space_group": "P3_121", "property": "point defect", "of": {"defect": "As vacancy"}, "method": {"name": "r²SCAN supercell at one k-point, searched from several starting structures in PBEsol, corrected for its size, and set against HSE06's band edges", "program": "VASP 6.6.1, with our DFT code for the band edges and the permittivity, and pydefect 0.10.1 for the correction", "known_error": "This sort of defect wasn't checked systematically, but donors' levels deeper than 0.1 eV were 0.4 eV from measured ones on average, and anion vacancies' 0.6 eV; formation energies were 0.5 eV off for Schottky and Frenkel pairs, nearly all in halides, and a like calculation of neutral oxygen vacancies was 0.8 eV off."}, "notes": ["Charges from +3 to −5 were calculated, in a supercell of 72 atoms whose images lie 10.1 Å apart. There, at one mean-value k-point, away from Γ, VASP relaxed 57 defect structures with PBEsol, and then, with r²SCAN, the best at each charge that the defect held. A relaxation stops, often at its first step in the second functional, once it is predicted to gain under 4 meV more in the first or 8 meV in the second, and that gain is counted. One that runs out of steps may have up to 50 meV left. The size correction (after Kumagai and Oba) uses a static permittivity of 4.9 to 5.0 by axis.", "Only the nearest neighbours are listed, so longer bonds may be left out.", "The remaining notes are on the crystal's structure and ground state.", "The gap in r²SCAN is typically 20 to 30% too narrow, by our tests."], "caution": "Some of these results are doubtful; see the notes after them.", "values": {"stable_charges": null, "transition_levels": null, "formation_energy_with_fermi_level_at_valence_band_top_eV": null, "formation_energy_with_fermi_level_in_mid_gap_eV": null}, "structure": {"cell": {"a": 5.039, "c": 11.272}, "sites": [["Al", "3a", 0.458, 0, "1/3"], ["As", "3b", 0.456, 0, "5/6"], ["O", "6c", 0.1094, 0.7024, 0.2807], ["O", "6c", 0.1185, 0.7143, 0.7864]], "relaxed_in": "r²SCAN", "starting_structure": "a measured one from the Crystallography Open Database"}, "ground_state": {"method": "r²SCAN", "program": "our DFT code", "energy_above_hull_meV_per_atom": 0, "magnetic_order": "none"}, "notes_on_the_results": {"notes": ["The band edges are HSE06's, by our DFT code, 6.3 eV apart. Aligned by the mean electrostatic potential, HSE06's valence-band top lies 0.87 eV below r²SCAN's, and its conduction-band bottom 0.40 eV above r²SCAN's, whose gap is 5.01 eV with the supercell's settings. Unless it is said below, a deep level stays put while those edges move, so its depth changes by that edge's shift.", "The defect's levels aren't settled, since at a charge of +3 a run didn't finish or didn't settle, and at a charge of −1 and −5 the whole cell rearranged. Started from the same rearrangement, the perfect supercell gains nothing that matters in PBEsol, so the rearrangement is the defect's own, and reaches too far for this cell.", "The study goes on without counting those runs of the defect, so none of the numbers below is settled. That leaves no calculated state at a charge of −5, though one there may be stable. It may lie far lower, so any formation energy below may be far too high, and any charge beyond those that were calculated is a guess. As the Fermi level rises through the gap, the defect's charge goes from +2 to 0, then −2, then −3. (+2/0) lies 2.89 eV above the valence-band top and 3.40 eV below the conduction-band bottom. It takes more than one electron at once (negative U), and there the charge +1 lies 0.43 eV higher. (0/−2) lies 4.03 eV above the valence-band top and 2.25 eV below the conduction-band bottom. It takes more than one electron at once, but there the charge −1 lies 0.07 eV higher, so near that a negative U isn't shown. (−2/−3) lies 4.54 eV above the valence-band top and 1.74 eV below the conduction-band bottom.", "At a charge of −3, one O atom nearby moves 1.6 Å, and then has 1 O at 1.48 Å and 1 Al at 1.78 Å, while 3 other O atoms move 0.9 to 1.1 Å. At a charge of −2, with one unpaired electron and 96% of the atoms' spin on two O, one Al atom nearby moves 1.4 Å towards the site, and then has 4 O at 1.71 to 2.00 Å, and two O have formed a bond of 1.35 Å. At a charge of 0, with one unpaired electron and 98% of the atoms' spin on four O, one O atom nearby moves 1.5 Å, and then has 1 O at 1.41 Å, while 3 other O atoms move 0.9 to 1.5 Å, and 4 atoms have between them formed 2 O–O bonds of 1.41 Å. At a charge of +2, with one unpaired electron and 99% of the atoms' spin on four O, one O atom nearby moves 1.8 Å, into the empty site, and then has 1 O at 1.32 Å, while one other O atom moves 1.7 Å, and 4 atoms have between them formed 2 O–O bonds of 1.32 Å.", "Formation energy, not settled: 8.10 eV with the Fermi level in mid-gap (2.33 eV at the valence-band top and 1.86 eV at the conduction-band bottom), under the conditions of growth that favour the defect most, with a chemical potential, counted from the element at 0 K, of −2.03 eV for As, in equilibrium with O₂ gas at 1000 K and 1 bar and solid Al₂O₃ from the Materials Project. Under the conditions that favour it least, it costs 1.22 eV more.", "At a charge of +1 the defect can capture a hole from the valence-band top, which frees 3.31 eV. Its luminescence isn't settled, since its levels aren't, so these numbers are only for information. The atoms then rearrange, by 13.0 amu^½ Å in mass-weighted distance, and give 3.25 eV to phonons, so the emission peaks at 0.06 eV. Of that relaxation, 0.43 eV is the correction for the cell's size, mostly for the ions' polarisation beyond it. The motion and its forces are only those within the cell. An atom moves by 1.5 Å or more, so that distance is too long if a like site lies nearer. By the forces that set off that motion, the phonons' mean energy is 8 meV, and so the Huang–Rhys factor is 385. That makes the band 0.39 eV wide at half its height in the cold, and 0.97 eV at 300 K. The two states' parabolas cross 0.00 eV up, which is the classical barrier to capture without light. Any error in HSE06's gap passes into these energies. This capture is at the level (+2/+1), 3.31 eV above the valence-band top and 2.97 eV below the conduction-band bottom. That isn't among the levels above, since the state at a charge of +1 misses being stable by 0.43 eV where it comes nearest. In that state, one O atom nearby moves 1.9 Å, into the empty site, and then has 3 O at 1.42 to 1.49 Å.", "At a charge of +3, −1, −3 and −5 at least one starting structure didn't settle, or rearranged the whole cell, and is left out. At a charge of −3 or above, the vacancy's holes can bond the anions around it in many ways. So further starting structures brought those anions together, or moved one towards the empty site. The most promising new structures, if any, were also relaxed in r²SCAN, and count where it finds them clearly lower. A still lower one isn't ruled out.", "These further numbers aren't settled. States at a charge of −1 and −5 aren't counted, since the whole cell rearranged. If they are counted, then by r²SCAN's own states, at +3, +2, +1, 0, −1, −2, −3, −4 and −5, (0/−1) lies 3.10 eV below the conduction-band bottom, and (−1/−5) lies 1.59 eV below the conduction-band bottom."]}, "run_times": {"this_property": ["Our DFT code, r²SCAN single point (18 atoms, 50 k-points): 7 s on 4 vCPUs (AMD EPYC).", "Our DFT code, HSE06 single point with band energies (18 atoms, 36 k-points, bands at 1 k-point): 42 s on 16 vCPUs (AMD EPYC).", "Our DFT code, r²SCAN single point with band energies (18 atoms, 72 k-points, bands at 4 k-points): 9 s on 4 vCPUs (AMD EPYC).", "Our DFT code, r²SCAN DFPT Γ-point phonons, permittivity and Born charges with their ground state (18 atoms, 50 k-points, further k-points of its own for the field's response): 33 s on 16 vCPUs (AMD EPYC).", "pydefect, finite-size charge corrections, 72 runs: 1 to 5 s each on 4 vCPUs, summing to 3.1 min.", "Its runs, timed or not, include those on the perfect crystal, and any on an element, but not those behind its hull of competing phases."]}}